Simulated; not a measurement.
{"material": "amorphous Al₆₇Sc₃₃ oxide", "family": "amorphous high-κ oxides", "design": {"base": "Al", "second": "Sc", "second_percent": 33, "third": null, "third_percent": 0, "fourth": null, "fourth_percent": 0, "nitrogen": 0}, "nominal_atomic_percent": {"Al": 26.8, "O": 60.0, "Sc": 13.2}, "method": "One cell of this glass, which learned potentials quenched from the melt and DFT then relaxed. One cell's values scatter about the glass's. Springs kept the hot anions from pairing. So fast a quench leaves more disorder than a real glass has, and the composition may really crystallise or unmix. VASP then calculated the cells in r²SCAN+rVV10 at one k-point, without spin. A cell counts as relaxed if no force is over 0.15 eV/Å. A learned potential proposes how the ions follow a strain or a field, and directions in which it slides are pinned. That can leave one cell's modulus a fifth too high. The moduli are Voigt's averages, an upper bound. Neighbours are counted within 1.32 times the cation's usual distance to its three nearest anions, and their means are over the cations. The mean bond length averages each kind of bond's median. The formation energy is from the elements' crystals and molecules, whose runs had their own cutoff and k-meshes, with no correction. The electrons' responses are plain r²SCAN's. The spectrum is of independent electrons on a finer mesh, with the empty bands raised by HSE06's shift. Tauc's line is fitted where α is 30,000 to 200,000 per cm, and no gap is given where it ends well below the cells' lowest transitions. The index is at 633 nm, from ε∞ in a finite field, with that spectrum's dispersion.", "check_against_measurements": {"summary": "Against measurements on dense films and bulk glasses of oxides and oxynitrides, this method's mean error, and its root-mean-square error in a change, were: density 1% low and 5% (45 cases); Young's modulus 18% low and 21% (29 cases); index 1% high and 3% (34 cases); dielectric constant κ 3% low and 37% (76 cases); Tauc gap 13% low and 23% (31 cases, and 1 with no value). Over amorphous materials of all sorts, they were 1% high and 2% for 50 bond lengths, and 1% high and 13% for 53 coordination numbers. No formation energy or thermal conductivity was compared.", "properties": {"density": {"bar": "met", "least_change_taken_as_resolved": "12%"}, "Young's modulus": {"bar": "missed, with an error in a change of 21% (23% among films), against a bar of 11% and 64% for predicting no change", "least_change_taken_as_resolved": "26%"}, "refractive index": {"bar": "missed, with an error in a change of 4.1% among films, against a bar of 3.5% and 19% for predicting no change", "least_change_taken_as_resolved": "7%"}, "dielectric constant κ": {"bar": "missed, with an error in a change of 37% (45% among films), against a bar of 15% and 90% for predicting no change", "least_change_taken_as_resolved": "57%"}, "Tauc gap": {"bar": "missed, with an error in a change of 23%, against a bar of 9% and 39% for predicting no change", "least_change_taken_as_resolved": "26%"}, "mean bond length": {"bar": "missed, with an error in a change of 2.7% among films, against a bar of 2% and 22% for predicting no change", "least_change_taken_as_resolved": "4%"}, "mean coordination number": {"bar": "missed, with an error in a change of 13% (15% among films), against a bar of 10% and 69% for predicting no change", "least_change_taken_as_resolved": "17%"}}}, "atoms_in_the_cell": {"Al": 26, "O": 60, "Sc": 14}, "density_g_per_cm3": 3.32, "youngs_modulus_gpa": 133.613, "mean_coordination": 4.85, "mean_bond_length_angstrom": 1.918, "formation_energy_ev_per_atom": -3.417, "static_dielectric_constant": 11.553, "refractive_index": 1.814, "tauc_gap_ev": 5.729, "bulk_modulus_gpa": 111.861, "shear_modulus_gpa": 51.353, "electronic_dielectric_constant": 3.22, "hse06_gap_between_levels_at_gamma_ev": 5.762, "failures": [], "structure_from_the_learned_potential": {"cubic_cell_side_angstrom": 10.453, "positions_angstrom": {"Al": [[7.306, 8.238, 9.03], [7.628, 5.497, 1.314], [2.317, 8.405, 3.061], [7.066, 3.041, 6.232], [7.083, 9.943, 0.979], [1.044, 1.905, 8.234], [6.754, 0.857, 3.366], [6.147, 2.572, 0.614], [1.884, 3.036, 0.175], [5.306, 5.905, 9.93], [2.267, 5.165, 3.697], [2.433, 0.242, 1.69], [2.618, 3.801, 6.13], [4.846, 3.211, 3.888], [4.574, 8.047, 5.613], [4.212, 4.357, 1.474], [4.237, 1.024, 5.559], [3.576, 0.893, 9.383], [9.391, 1.952, 0.011], [7.81, 4.271, 9.035], [10.207, 6.497, 9.134], [1.667, 0.092, 4.518], [8.318, 3.163, 2.78], [2.838, 6.196, 7.785], [0.63, 2.434, 2.782], [7.989, 8.194, 2.858]], "O": [[0.382, 2.708, 9.747], [1.785, 5.178, 5.378], [5.104, 9.771, 5.916], [3.937, 4.776, 3.294], [2.927, 10.344, 3.311], [7.283, 1.245, 6.467], [5.076, 4.087, 10.22], [10.085, 1.175, 7.434], [2.523, 4.498, 0.856], [3.364, 8.106, 1.492], [4.85, 2.822, 2.019], [7.06, 6.648, 2.637], [5.793, 7.452, 9.238], [5.829, 8.849, 1.553], [9.04, 7.914, 9.196], [1.238, 8.833, 4.476], [9.295, 7.459, 3.721], [6.63, 3.893, 7.757], [9.607, 2.432, 1.764], [6.252, 3.964, 4.899], [3.634, 4.672, 7.296], [2.61, 0.328, 5.96], [9.316, 5.032, 8.588], [3.466, 2.756, 4.999], [0.971, 4.106, 3.086], [0.815, 7.308, 10.323], [8.817, 3.434, 6.121], [1.082, 6.028, 7.968], [3.63, 0.12, 0.489], [4.238, 9.852, 8.562], [4.814, 6.025, 1.195], [3.773, 7.827, 4.075], [8.072, 1.868, 3.912], [2.908, 2.57, 9.287], [7.443, 9.197, 7.577], [7.886, 2.739, 9.958], [0.499, 1.372, 4.188], [8.766, 4.653, 3.576], [9.151, 9.722, 5.72], [3.55, 6.428, 9.416], [5.369, 1.644, 9.601], [5.365, 1.432, 4.215], [1.69, 6.617, 2.788], [1.789, 1.888, 1.554], [1.897, 0.409, 8.732], [1.264, 3.144, 7.001], [4.719, 1.75, 7.115], [1.148, 9.466, 1.753], [7.109, 5.55, 10.076], [3.411, 7.607, 6.864], [7.199, 9.612, 3.629], [9.165, 6.29, 6.011], [8.5, 8.987, 1.406], [6.251, 7.402, 5.28], [9.33, 5.827, 1.069], [9.535, 0.234, 9.989], [6.867, 1.104, 1.591], [7.118, 3.84, 1.709], [6.689, 9.768, 9.784], [0.574, 8.718, 7.335]], "Sc": [[5.06, 7.376, 2.628], [4.706, 3.307, 8.377], [2.458, 9.428, 7.418], [6.026, 0.397, 8.021], [7.612, 5.747, 4.818], [10.291, 4.745, 6.758], [7.1, 9.308, 5.64], [9.491, 9.826, 7.906], [10.225, 8.031, 5.529], [4.606, 8.835, 10.354], [10.176, 5.82, 2.769], [9.285, 1.462, 5.616], [10.232, 9.012, 0.428], [2.425, 6.541, 0.652]]}}, "structure_relaxed_by_dft": {"cubic_cell_side_angstrom": 10.464, "positions_angstrom": {"Al": [[7.312, 8.26, 9.041], [7.629, 5.51, 1.323], [2.32, 8.412, 3.058], [7.083, 3.047, 6.236], [7.102, 9.952, 0.986], [1.053, 1.908, 8.245], [6.758, 0.865, 3.367], [6.166, 2.576, 0.617], [1.881, 3.035, 0.174], [5.316, 5.913, 9.943], [2.266, 5.166, 3.684], [2.431, 0.237, 1.681], [2.617, 3.811, 6.128], [4.853, 3.216, 3.892], [4.579, 8.056, 5.614], [4.219, 4.358, 1.469], [4.235, 1.03, 5.567], [3.588, 0.895, 9.383], [9.398, 1.954, 0.02], [7.827, 4.278, 9.047], [10.231, 6.529, 9.092], [1.662, 0.089, 4.513], [8.325, 3.174, 2.79], [2.854, 6.203, 7.792], [0.628, 2.435, 2.78], [7.984, 8.204, 2.869]], "O": [[0.379, 2.702, 9.756], [1.776, 5.175, 5.363], [5.092, 9.781, 5.913], [3.935, 4.774, 3.289], [2.919, 10.342, 3.303], [7.284, 1.247, 6.483], [5.082, 4.09, 10.227], [10.114, 1.173, 7.431], [2.528, 4.498, 0.848], [3.379, 8.107, 1.494], [4.868, 2.828, 2.023], [7.058, 6.657, 2.643], [5.808, 7.467, 9.269], [5.847, 8.856, 1.561], [9.046, 7.928, 9.193], [1.224, 8.842, 4.466], [9.265, 7.458, 3.761], [6.646, 3.896, 7.764], [9.609, 2.436, 1.771], [6.264, 3.973, 4.905], [3.634, 4.676, 7.3], [2.606, 0.321, 5.954], [9.335, 5.047, 8.601], [3.479, 2.76, 5.016], [0.968, 4.108, 3.078], [0.815, 7.311, 10.309], [8.837, 3.427, 6.134], [1.093, 6.042, 7.951], [3.629, 0.117, 0.48], [4.249, 9.856, 8.574], [4.824, 6.027, 1.197], [3.768, 7.83, 4.08], [8.068, 1.881, 3.925], [2.908, 2.57, 9.298], [7.434, 9.214, 7.585], [7.895, 2.742, 9.966], [0.494, 1.37, 4.184], [8.774, 4.658, 3.595], [9.153, 9.736, 5.744], [3.558, 6.44, 9.423], [5.375, 1.65, 9.618], [5.372, 1.435, 4.226], [1.691, 6.626, 2.781], [1.78, 1.882, 1.548], [1.911, 0.41, 8.729], [1.275, 3.145, 7.011], [4.7, 1.727, 7.149], [1.158, 9.452, 1.737], [7.118, 5.548, 10.092], [3.419, 7.613, 6.867], [7.222, 9.638, 3.636], [9.188, 6.288, 6.025], [8.508, 8.98, 1.412], [6.26, 7.427, 5.28], [9.33, 5.857, 1.114], [9.546, 0.237, 10.008], [6.881, 1.106, 1.594], [7.132, 3.849, 1.711], [6.707, 9.789, 9.8], [0.577, 8.733, 7.346]], "Sc": [[5.062, 7.38, 2.635], [4.714, 3.31, 8.385], [2.47, 9.44, 7.425], [6.039, 0.399, 8.047], [7.63, 5.768, 4.83], [10.308, 4.733, 6.768], [7.099, 9.343, 5.651], [9.498, 9.845, 7.912], [10.243, 8.037, 5.546], [4.614, 8.849, 10.378], [10.182, 5.835, 2.803], [9.298, 1.453, 5.618], [10.233, 9.004, 0.425], [2.419, 6.545, 0.649]]}}, "run_times": ["melt and quench on the learned potential PET-MAD-S 1.6 (with VASP's single points, to correct its pressure), 6 runs (100 atoms): 3,730 to 7,306 s each on 4 vCPUs (AMD EPYC, Intel Xeon).", "r²SCAN+rVV10 relaxation in VASP, 6 runs (100 atoms): 215 to 425 s each on 16 vCPUs (AMD EPYC, Intel Xeon).", "r²SCAN response to a field in VASP, 4 runs (100 atoms): 687 to 731 s each on 16 vCPUs (Intel Xeon).", "r²SCAN+rVV10 force constants in VASP, 4 runs (100 atoms): 423 to 716 s each on 16 vCPUs (AMD EPYC, Intel Xeon).", "r²SCAN+rVV10 elastic constants in VASP, 6 runs (100 atoms): 694 to 1,224 s each on 16 vCPUs (AMD EPYC, Intel Xeon).", "HSE06 levels in VASP, 4 runs (100 atoms): 109 to 946 s each on 16 vCPUs (AMD EPYC, Intel Xeon).", "r²SCAN optical spectrum in VASP, 4 runs (100 atoms): 476 to 707 s each on 16 vCPUs (AMD EPYC, Intel Xeon)."]}